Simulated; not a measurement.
{"material": "amorphous Nb₅₁Ta₁₇Ti₁₂Te₂₀ oxide", "nominal_atomic_percent": {"Nb": 15.27, "O": 70.06, "Ta": 5.09, "Te": 5.99, "Ti": 3.59}, "how_its_cells_were_made": "The learned potential PET-MAD-S 1.6 cooled 6 melts of about 98 atoms (starting temperature 3100 to 3900 K) at 68 to 86 K/ps, with its pressure corrected to DFT's, to 45% of their starting temperature, and then to 300 K in a few ps. VASP, in r²SCAN+rVV10 without spin, then relaxed each glass's atoms and volume at 0 K. Springs kept the hot anions from pairing. So fast a quench leaves more disorder than a real glass has, and the composition may really crystallise or unmix.", "cell": "Number 5 of 6. One cell's values scatter about the glass's.", "atoms_in_the_cell": {"Nb": 15, "O": 70, "Ta": 5, "Te": 6, "Ti": 4}, "structure": {"method": "A learned potential's quench, last relaxed in r²SCAN+rVV10 by our DFT code.", "cubic_cell_side_angstrom": 11.054, "positions_angstrom": {"Nb": [[7.76, 2.19, 2.79], [4.57, 4.88, 9.68], [4.58, 8.34, 9.13], [10.33, 6.2, 9.08], [5.55, 6.77, 3.79], [6.77, 10.52, 10.91], [9.3, 9.99, 8.23], [9.28, 2.72, 8.52], [9.73, 4.34, 1.47], [6.44, 9.5, 6.05], [9.23, 9.95, 2.22], [6.77, 5.16, 6.55], [8.84, 6.39, 3.75], [1.35, 4.78, 3.33], [3.72, 1.78, 9.18]], "O": [[3.79, 0.76, 10.83], [5.96, 7.1, 1.91], [2.56, 7.55, 6.36], [7.2, 5.64, 4.57], [2.26, 6.36, 2.49], [4.47, 9.72, 6.14], [6.51, 2.09, 4.22], [2.07, 8.02, 0.7], [1.92, 10.65, 6.02], [0.81, 6.43, 10.18], [6.83, 1.04, 1.16], [5.2, 3.73, 5.48], [2.83, 3.72, 3.63], [6.3, 4.81, 10.98], [9.84, 6.69, 5.28], [0.4, 6.29, 7.46], [5.81, 8.61, 7.82], [8.13, 9.93, 9.76], [3.93, 0.1, 8.22], [9.84, 0.01, 0.79], [4.84, 5.13, 3.4], [8.78, 3.59, 3.34], [10.86, 0.97, 5.21], [3.38, 9.89, 1.93], [1.29, 5.96, 4.88], [8.06, 5.58, 1.9], [8.67, 8.01, 3.02], [0.26, 3.55, 4.39], [5.04, 6.36, 5.96], [9.47, 4.63, 8.53], [4.79, 3.05, 10.49], [5.12, 2.25, 7.9], [6.28, 0.99, 9.91], [3.37, 5.39, 0.08], [7.7, 2.94, 9.49], [5.27, 9.46, 10.5], [9.07, 0.77, 8.03], [1.29, 10.72, 0.26], [2.76, 9.0, 8.92], [10.41, 2.27, 9.93], [4.0, 1.55, 2.64], [1.85, 1.26, 8.63], [0.89, 4.57, 1.4], [7.53, 3.31, 6.74], [8.21, 3.12, 0.94], [10.24, 9.83, 3.87], [6.68, 8.07, 4.9], [3.65, 6.47, 8.49], [3.22, 3.74, 8.85], [10.4, 5.6, 2.9], [7.54, 9.6, 1.37], [1.58, 8.86, 3.85], [8.37, 9.37, 6.78], [9.7, 5.32, 10.96], [4.12, 7.93, 3.77], [5.95, 10.39, 4.25], [6.74, 0.35, 6.47], [9.61, 7.86, 8.96], [7.88, 6.27, 7.22], [1.72, 2.03, 0.73], [1.43, 0.44, 2.96], [10.45, 2.55, 1.65], [5.68, 4.9, 8.15], [10.54, 2.96, 7.0], [8.64, 0.56, 3.06], [5.3, 6.89, 10.18], [0.19, 10.04, 8.18], [10.61, 8.66, 1.38], [4.32, 1.45, 5.29], [5.96, 3.19, 2.09]], "Ta": [[2.12, 10.57, 7.88], [2.86, 0.65, 1.44], [6.6, 2.61, 11.04], [4.79, 3.15, 3.62], [6.05, 2.09, 6.33]], "Te": [[3.35, 5.88, 6.7], [0.78, 2.43, 5.81], [0.63, 8.99, 10.94], [7.05, 6.48, 0.49], [0.54, 7.39, 5.9], [4.12, 10.73, 4.57]], "Ti": [[1.85, 6.01, 0.62], [0.73, 10.6, 4.3], [0.02, 1.43, 0.41], [2.7, 8.31, 2.63]]}}, "density": {"method": "The volume that VASP's r²SCAN+rVV10 gave after the learned potential's quench.", "known_error": "It was 4% from the measured density (root mean square) in 45 oxide glasses and dense films.", "g_per_cm3": 5.38}, "thermal_conductivity": {"method": "Calculated by the harmonic theory of Allen and Feldman, in r²SCAN+rVV10 without spin, by our plane-wave PAW DFT code. That relaxed the cell's atoms again at its volume, to 0.003 eV/Å, and found its force constants by perturbation theory, at 500 eV and Γ. They were interpolated to 4×4×4 wavevectors, with the long-ranged forces of the Born charges. A mode's diffusivity sums its couplings to the others by the heat flux, and we gave that sum's delta function a Gaussian's standard deviation of 1.1 meV, which is four spacings of the lower half of the modes. The modes have Bose–Einstein statistics, and the structure is frozen at every temperature. Anharmonicity, the long free paths of sound waves, any electrons' heat and a film's interfaces are left out.", "known_error": "It usually reads low, and it failed its check on films. For about 55 bulk oxide glasses at room temperature, it gave a median 0.8 of the measured value, and 0.65 to 1.1 for eight in ten. About a quarter of those were measured as diffusivities, which we multiplied by our own heat capacities. For 19 oxide and nitride films the median was 0.8 too, but that range was 0.5 to 1.6, and it predicted the changes between one laboratory's films no better than assuming none. In–Zn and In–Ga–Zn oxides read 0.45 to 0.75, and no oxide of Hf or Zr could be checked. Other temperatures are nearly unchecked, and the cold values can be much lower still, as Si₃N₄'s was at 100 K.", "at_300_k_w_per_m_k": 0.752, "along_x_y_and_z_at_300_k_w_per_m_k": [0.708, 0.814, 0.735], "by_temperature_w_per_m_k": {"100 K": 0.383, "150 K": 0.525, "200 K": 0.626, "250 K": 0.699, "300 K": 0.752, "400 K": 0.822, "500 K": 0.862, "600 K": 0.887}}, "dielectric_response": {"method": "Perturbation theory in r²SCAN+rVV10 by our DFT code, on a shifted 2×2×2 mesh, with the ions' part from the harmonic modes at Γ. One soft mode can dominate that part in a cell.", "known_error": "These weren't themselves checked against measurements. In 356 oxide cells both constants were a median 2% above those of a method in VASP, whose static constant erred by about 25% against measured oxides. That one was 1.6 to 1.8 times too high for five of nine films with much La or Zr, and only 0.4 to 0.6 of the four highest measured constants, those of Nb₂O₅, SrTa₂O₆, LaLuO₃ and a bismuth borate.", "electronic_dielectric_constant": 4.88, "static_dielectric_constant": 21.7, "mean_born_charges_e": {"Nb": 6.5, "O": -2.5, "Ta": 6.52, "Te": 4.17, "Ti": 4.89}}, "run_times": ["r²SCAN+rVV10 relaxation, perturbation theory with a field and Allen–Feldman sums in our DFT code (100 atoms): 587 s on 16 vCPUs (AMD EPYC)."]}